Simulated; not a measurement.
{"formula": "Sb2S3", "space_group": "Pnma", "property": "the elastic constants, and the bulk, shear and Young's moduli, in a hybrid", "method": {"name": "small strains in a hybrid, starting from the crystal as relaxed in r²SCANh", "program": "dft", "run_in": "r²SCANh", "as_run": ["The DFT code strained the relaxed crystal in r²SCANh. Its stresses are corrected for a coarse k-mesh by runs of r²SCAN."], "by_quantity": ["bulk modulus: r²SCANh, Hill's mean"], "in_general": "The crystal is strained slightly along each independent direction, in the hybrid that relaxed it and its own magnetic order. Each cell's atoms are relaxed on a coarse k-mesh, and r²SCAN's change of stress on a fine one corrects for that, except in a magnetic or correlated insulator, or where a strain nearly closes r²SCAN's gap. The moduli are Hill's means at 0 K. The DFT code relaxes the crystal and each strained cell's atoms, and gives the stresses. Our own scripts combine them and fit the constants."}, "notes": ["The DFT code strained the relaxed crystal in r²SCANh. Its stresses are corrected for a coarse k-mesh by runs of r²SCAN."], "caution": "Some of these results are doubtful; see the notes after them.", "values": {"bulk_modulus_in_GPa": 21, "shear_modulus_in_GPa": 13, "Young's_modulus_in_GPa": 33}, "structure": {"cell": {"a": 11.82, "b": 3.828, "c": 11.452}, "sites": [["Sb", "4c", 0.036, 0.25, 0.1743], ["Sb", "4c", 0.3583, 0.25, 0.9658], ["S", "4c", 0.0481, 0.25, 0.6193], ["S", "4c", 0.1992, 0.25, 0.3126], ["S", "4c", 0.375, 0.25, 0.5635]], "relaxed_in": "r²SCANh", "starting_structure": "a measured one from the Crystallography Open Database"}, "notes_on_the_results": {"notes": ["Elastic constants in GPa (atoms relaxed under strains of about 1%, x along a and y in the plane of a and b): C₁₁ = 20.3, C₁₂ = 11.8, C₁₃ = 7.9, C₂₂ = 95.2, C₂₃ = 20.4, C₃₃ = 32.0, C₄₄ = 26.8, C₅₅ = 9.4, C₆₆ = 6.7.", "A polycrystal, by Hill's mean: bulk modulus 20.7 GPa, shear modulus 13.3 GPa, Young's modulus 32.8 GPa, Poisson's ratio 0.24. The crystal is so anisotropic that the mean is only a rough guide, since Reuss's and Voigt's bounds put the bulk modulus between 16.1 and 25.3 GPa and the shear modulus between 10.8 and 15.8 GPa.", "Held at the hybrid's lattice and not its own, and with its atoms relaxed, r²SCAN gives a bulk modulus of 21.2 GPa and a shear modulus of 13.2 GPa."]}, "run_times": {"this_calculation": ["r²SCAN relaxation in a fixed cell for the elastic constants, 7 runs (20 atoms, 40 k-points, 7 steps): 39 s to 1.9 min each on 16 vCPUs (AMD EPYC), summing to 11 min.", "r²SCANh relaxation in a fixed cell for the elastic constants, 6 runs (20 atoms, 12 k-points): from 7.2 min to 14 min (both of those: 5 steps) on 16 vCPUs (AMD EPYC), summing to 54 min.", "r²SCAN single point for the elastic constants, 12 runs (20 atoms): from 8 s (12 k-points) to 16 s (40 k-points) on 4 vCPUs (AMD EPYC), summing to 2.4 min.", "Together these used 17 vCPU-hours."]}}